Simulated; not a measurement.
{"formula": "CaRh2TeO6", "space_group": "R3", "property": "orbital make-up of the electronic states", "method": {"name": "r²SCAN, with Löwdin's projections of the states", "program": "our DFT code", "known_error": "In our tests on 61 crystals, our DFT code and VASP agreed within 0.05 eV on a centre and 1 point on a share nine times in ten, but another choice of orbitals often changes a share by 10 to 60% of itself, and typically moves a centre by 0.1 eV, or by 0.3 for an early metal's d and 0.7 for a metal's p."}, "notes": ["Our DFT code projects the states on free atoms' orbitals, made orthogonal by Löwdin's method, and our own script averages over energy, so counts and shares are approximate.", "A shell's centre is the mean energy of the middle 80% of its filled states, over all its element's atoms, and its marks are the means around their 10% and 90% points. Its count includes its share of the bonds, so a formally empty shell has one too.", "What a shell has below the lowest energy that is counted, as in the 2s bands of N, O and F, is left out, so its count can be short.", "Energies are from the valence-band top, and states are counted down to −12 eV, or −17 for Te 5s. A shell may have gaps between its marks, so its centre is a mean and needn't be a level. Weight in a distant band can pull a mark far out, and the centre too.", "The shares of the highest filled and the lowest empty state are means over any states that are degenerate with them. Those within 0.3 eV can differ, since a flatter band nearby can outweigh that state.", "The rest of the states lies in shells that aren't named, such as most elements' outer s, or in no orbital, as between the atoms. Most metals' empty p shells aren't projected on, so their neighbours' counts and shares take in part of that weight.", "The empty d shell of Ca is projected on for the shares, and not for the counts.", "The d shell of Ca is wide enough to take in part of the neighbours' states, so its weight in the filled states can be too high.", "These states are calculated without spin–orbit coupling, which would split Te 5p."], "caution": "The crystal's structure or ground state is in some doubt; see the notes after the results.", "structure": {"cell": {"a": 5.561, "c": 13.295}, "sites": [["Ca", "3a", 0, 0, 0], ["Rh", "3a", 0, 0, 0.2272], ["Rh", "3a", 0, 0, 0.7326], ["Te", "3a", 0, 0, 0.5141], ["O", "9b", 0.0642, 0.3481, 0.8072], ["O", "9b", 0.0928, 0.7133, 0.2912]], "relaxed_in": "r²SCAN", "starting_structure": "a calculated one from the Alexandria database"}, "values": {"filled_shells": {"Rh 4d": {"electrons_per_atom": 7.3, "centre_eV": -2.59, "lower_mark_eV": -6.6, "upper_mark_eV": -0.5}, "Te 5s": {"electrons_per_atom": 1.5, "centre_eV": -9.71, "lower_mark_eV": -11.6, "upper_mark_eV": -1.6}, "Te 5p": {"electrons_per_atom": 1.9, "centre_eV": -5.65, "lower_mark_eV": -7.5, "upper_mark_eV": -0.8}, "O 2p": {"electrons_per_atom": 5.0, "centre_eV": -4.5, "lower_mark_eV": -7.1, "upper_mark_eV": -1.6}}, "shares_within_0.3_eV_of_the_valence_band_top_percent": {"Rh 4d": 52, "O 2p": 34, "Te 5p": 6, "Te 5s": 3, "the rest": 4}, "shares_within_0.3_eV_of_the_conduction_band_bottom_percent": {"Rh 4d": 65, "O 2p": 20, "Te 5p": 4, "Ca 3d": 1, "the rest": 11}, "shares_of_the_highest_filled_state_percent": {"Rh 4d": 46, "O 2p": 40, "Te 5p": 6, "Te 5s": 5, "Ca 3d": 1, "the rest": 3}, "shares_of_the_lowest_empty_state_percent": {"Rh 4d": 69, "O 2p": 15, "Te 5p": 4, "Ca 3d": 1, "the rest": 11}}, "ground_state": {"method": "r²SCAN", "program": "our DFT code", "energy_above_hull_meV_per_atom": 103, "magnetic_order": "none"}, "notes_on_the_results": {"notes": ["The remaining notes are on the crystal's structure and ground state.", "In our tests on compounds of Rh, Ir, Pd, Pt or Au with oxygen or a halogen, so narrow a gap in r²SCAN was typically 45 to 65% narrower than HSE06's, which may itself be too wide."]}, "run_times": {"this_property": ["Our DFT code, r²SCAN single point with density of states, 2 runs (10 atoms, 7×7×7 k-mesh, 12×12×12 k-mesh for the density of states): 23 to 24 s each on 16 vCPUs (AMD EPYC).", "Of these, the runs added for the analysis of the shells (methods run: r²SCAN) used 6.1 vCPU-minutes.", "Of these, the runs added for the analysis of the band edges (methods run: r²SCAN) used 6.4 vCPU-minutes.", "A calculation may also rest on runs that weren't added for it."]}}